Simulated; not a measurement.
{"material": "amorphous Ca₀.₈Si₀.₂O₁.₂ on Si", "family": "amorphous insulators on silicon, germanium and other cubic channels", "design": {"channel": "Si", "host": "Ca", "guest": "Si", "share": 0.2, "nitrogen": 0}, "what": "one cell of amorphous Ca₀.₈Si₀.₂O₁.₂", "formula": "Ca40O60Si10", "method": "Quenched from the melt with the learned potential PET-MAD, which also gave the vibrations, and relaxed with its cell in r²SCAN (our DFT code). The gap with vibrations is from one snapshot, so its difference from the gap at rest is noisy. A gap is at Γ. It passes over one filled level for every 20 anions, and up to as many empty ones that are spread over fewer than ten atoms. Our DFT code is version 0.2.0, and VASP is version 6.6.1, in our patched build r10. PET-MAD gives forces in two ways, as the gradient of its energy and by a quicker direct prediction, which needn't agree with it. This cell was quenched with the gradient, and the glasses in the method's own check against measurements with the direct forces. The optical permittivity is from r²SCAN in VASP.", "check_against_measurements": {"summary": "This method failed its check, against internal photoemission from one group on 12 channels and photoemission from seven groups on silicon. Between channels, a change in the insulator's conduction edge over the channel's valence edge was 0.68 eV off (root mean square), where 0.5 was allowed and predicting no change gives 0.70. A change of insulator was 0.69 eV off for electrons, against 0.64, and 0.87 for holes, against 0.92. Without silica, both were about twice as far off as predicting no change. Against internal photoemission, the conduction edges of insulators other than silica lay 0.5 eV too low on silicon, on average, and 0.5 eV too high on germanium. Barriers for holes were 0.7 eV too high on average, and Al₂O₃'s and HfO₂'s on silicon 0.9 to 2.3 eV too high. Nine of the alloy channels weren't compared, SiGe among them. The channel's gap, which the barrier for electrons subtracts, is unchecked, as are the density, the permittivity and the bonds.", "properties": {}}, "caveats": ["By our own rule, a cell is partly crystallised if its cations' strongest Bragg peak is over half a perfect crystal's. Glassy ones have 0.15 to 0.4 of it, and some lie between.", "The hybrid's gaps of these glasses can miss those of real films by about 2 eV either way. Silica's is 9.9 eV against a measured 8.9 (Afanas'ev and Stesmans, 2000)."], "quench_ps": 13.8, "partly_crystallised": false, "density_g_cm3": 3.014, "optical_permittivity_zz": 3.064, "gap_ev": {"r2scan": 4.149, "hse06": 5.13, "dielectric_dependent_pbe0": 6.558, "dielectric_dependent_pbe0_with_vibrations": 6.22}, "cations": {"Ca": {"anions_around": 5.775, "median_bond_angstrom": 2.376}, "Si": {"anions_around": 4.0, "median_bond_angstrom": 1.635}}, "largest_force_left_ev_angstrom": 0.036, "structure_from_learned_potential": {"lattice_angstrom": [[11.624, 0.0, 0.0], [0.0, 11.624, 0.0], [0.0, 0.0, 11.624]], "sites_fractional": [["O", 0.4566, 0.0391, 0.7337], ["O", 0.2792, 0.0787, 0.2267], ["O", 0.5804, 0.0072, 0.9904], ["Si", 0.1398, 0.0717, 0.2373], ["O", 0.2493, 0.2988, 0.9185], ["Ca", 0.0257, 0.6779, 0.0771], ["O", 0.0749, 0.6588, 0.8065], ["O", 0.2412, 0.7963, 0.7277], ["O", 0.5368, 0.12, 0.3175], ["Ca", 0.0292, 0.3784, 0.3156], ["O", 0.8467, 0.2778, 0.6952], ["Ca", 0.3425, 0.918, 0.8337], ["O", 0.5843, 0.3382, 0.2645], ["Si", 0.103, 0.7816, 0.7406], ["Ca", 0.0698, 0.2319, 0.6579], ["Si", 0.2097, 0.1751, 0.8682], ["Ca", 0.5793, 0.409, 0.0611], ["Ca", 0.8092, 0.6722, 0.8054], ["Ca", 0.8966, 0.6981, 0.3583], ["Ca", 0.6858, 0.2268, 0.4057], ["Ca", 0.9082, 0.9018, 0.6436], ["O", 0.6207, 0.5962, 0.7489], ["O", 0.6654, 0.3836, 0.5362], ["Ca", 0.868, 0.398, 0.5265], ["O", 0.0938, 0.9685, 0.1555], ["O", 0.0976, 0.4236, 0.6819], ["O", 0.783, 0.5295, 0.9394], ["O", 0.2784, 0.3579, 0.5585], ["O", 0.7535, 0.0973, 0.785], ["O", 0.0831, 0.1984, 0.2081], ["O", 0.8773, 0.0683, 0.0248], ["Ca", 0.1023, 0.8638, 0.438], ["Si", 0.8117, 0.1432, 0.665], ["O", 0.3765, 0.2971, 0.3171], ["O", 0.961, 0.3873, 0.9738], ["O", 0.2553, 0.0694, 0.9458], ["Ca", 0.8851, 0.2146, 0.8988], ["Ca", 0.7282, 0.9402, 0.4148], ["Ca", 0.4716, 0.725, 0.0763], ["Si", 0.2253, 0.4629, 0.6309], ["Ca", 0.2861, 0.6653, 0.8685], ["O", 0.1876, 0.5704, 0.0156], ["O", 0.7317, 0.6195, 0.3861], ["O", 0.7723, 0.3561, 0.0908], ["O", 0.4603, 0.2096, 0.1182], ["Ca", 0.1759, 0.6093, 0.3597], ["O", 0.8891, 0.8034, 0.0241], ["Ca", 0.4709, 0.3764, 0.5386], ["Ca", 0.3977, 0.0143, 0.0776], ["O", 0.3656, 0.1135, 0.5353], ["O", 0.3699, 0.4419, 0.088], ["O", 0.115, 0.0447, 0.3734], ["O", 0.757, 0.8438, 0.7356], ["Ca", 0.253, 0.8239, 0.2024], ["Ca", 0.1121, 0.4527, 0.8732], ["O", 0.319, 0.6333, 0.1989], ["Ca", 0.0502, 0.99, 0.9637], ["Ca", 0.4143, 0.9648, 0.3924], ["Ca", 0.5738, 0.1509, 0.8585], ["O", 0.0682, 0.7431, 0.2581], ["O", 0.0492, 0.2662, 0.4739], ["O", 0.9954, 0.5393, 0.42], ["Ca", 0.5808, 0.7288, 0.3297], ["Ca", 0.5889, 0.9023, 0.6683], ["O", 0.2122, 0.5776, 0.5511], ["Ca", 0.2364, 0.2151, 0.4307], ["O", 0.0498, 0.7762, 0.6096], ["O", 0.4549, 0.2597, 0.7028], ["O", 0.8876, 0.5457, 0.1385], ["Ca", 0.742, 0.6891, 0.0881], ["Ca", 0.6596, 0.5824, 0.5531], ["O", 0.4737, 0.5696, 0.4643], ["O", 0.5885, 0.5856, 0.1758], ["Ca", 0.3621, 0.7089, 0.5615], ["O", 0.9064, 0.8873, 0.4414], ["O", 0.464, 0.878, 0.2128], ["Si", 0.3863, 0.1432, 0.6689], ["Ca", 0.7531, 0.9297, 0.9171], ["Ca", 0.4488, 0.494, 0.2867], ["Ca", 0.7394, 0.4672, 0.2733], ["Ca", 0.8994, 0.9207, 0.1846], ["Ca", 0.7132, 0.4206, 0.7615], ["Ca", 0.2682, 0.2731, 0.129], ["O", 0.5936, 0.3364, 0.8887], ["O", 0.4618, 0.595, 0.9154], ["O", 0.2547, 0.1517, 0.7332], ["Si", 0.5487, 0.6753, 0.8379], ["Ca", 0.8707, 0.2045, 0.1714], ["O", 0.1844, 0.4557, 0.2168], ["O", 0.282, 0.8049, 0.4074], ["Ca", 0.9396, 0.1133, 0.4299], ["O", 0.3182, 0.8242, 0.0027], ["O", 0.8466, 0.3145, 0.3413], ["O", 0.8357, 0.5474, 0.656], ["O", 0.2963, 0.5018, 0.7462], ["Ca", 0.016, 0.5872, 0.6089], ["Si", 0.4865, 0.2348, 0.2532], ["O", 0.0703, 0.1717, 0.8575], ["O", 0.7287, 0.832, 0.2354], ["O", 0.4717, 0.7686, 0.7635], ["Ca", 0.4138, 0.3983, 0.8551], ["O", 0.7378, 0.1057, 0.5512], ["O", 0.9388, 0.0887, 0.6343], ["Ca", 0.6299, 0.9956, 0.1777], ["Si", 0.2641, 0.5264, 0.1242], ["Si", 0.854, 0.4548, 0.0331], ["O", 0.7951, 0.0727, 0.2855], ["O", 0.0404, 0.8887, 0.8023], ["O", 0.632, 0.741, 0.9324], ["O", 0.5589, 0.8596, 0.4831]]}, "structure_after_r2scan": {"lattice_angstrom": [[11.796, -0.016, 0.213], [-0.016, 11.617, -0.186], [0.213, -0.186, 11.441]], "sites_fractional": [["O", 0.4517, 0.0424, 0.7339], ["O", 0.2717, 0.0773, 0.2187], ["O", 0.5815, 0.0028, 0.9865], ["Si", 0.1343, 0.0692, 0.2351], ["O", 0.2453, 0.3021, 0.9187], ["Ca", 0.0263, 0.6763, 0.069], ["O", 0.0837, 0.6602, 0.8096], ["O", 0.2424, 0.7978, 0.7237], ["O", 0.5319, 0.1216, 0.3122], ["Ca", 0.0315, 0.3737, 0.3157], ["O", 0.8485, 0.277, 0.6987], ["Ca", 0.339, 0.9198, 0.8326], ["O", 0.5813, 0.337, 0.2622], ["Si", 0.1058, 0.7809, 0.7388], ["Ca", 0.0643, 0.23, 0.6604], ["Si", 0.2058, 0.1774, 0.8675], ["Ca", 0.5854, 0.4126, 0.0622], ["Ca", 0.8045, 0.6742, 0.8148], ["Ca", 0.9054, 0.6904, 0.3572], ["Ca", 0.6763, 0.2284, 0.4109], ["Ca", 0.9104, 0.8956, 0.6434], ["O", 0.6165, 0.5901, 0.749], ["O", 0.6683, 0.3929, 0.5418], ["Ca", 0.8675, 0.3961, 0.5281], ["O", 0.0862, 0.9636, 0.1546], ["O", 0.1175, 0.42, 0.6822], ["O", 0.7718, 0.527, 0.9462], ["O", 0.297, 0.3669, 0.5367], ["O", 0.7481, 0.0988, 0.7881], ["O", 0.0754, 0.1932, 0.2063], ["O", 0.8735, 0.0649, 0.0237], ["Ca", 0.1013, 0.865, 0.4356], ["Si", 0.8103, 0.1426, 0.6673], ["O", 0.3704, 0.2931, 0.2993], ["O", 0.958, 0.3976, 0.9617], ["O", 0.2513, 0.0743, 0.9454], ["Ca", 0.88, 0.2165, 0.9034], ["Ca", 0.7304, 0.9359, 0.4162], ["Ca", 0.4695, 0.7209, 0.0821], ["Si", 0.2384, 0.4641, 0.6213], ["Ca", 0.2891, 0.6687, 0.8646], ["O", 0.1962, 0.5682, 0.0141], ["O", 0.7371, 0.6258, 0.3842], ["O", 0.7771, 0.3504, 0.0873], ["O", 0.4675, 0.2034, 0.1061], ["Ca", 0.1753, 0.6092, 0.3586], ["O", 0.8847, 0.794, 0.0191], ["Ca", 0.4787, 0.4122, 0.5807], ["Ca", 0.3989, 0.0082, 0.0756], ["O", 0.365, 0.1105, 0.5329], ["O", 0.3739, 0.4378, 0.0821], ["O", 0.1121, 0.0452, 0.3743], ["O", 0.7545, 0.8384, 0.7298], ["Ca", 0.2513, 0.8226, 0.2014], ["Ca", 0.1175, 0.4498, 0.8757], ["O", 0.3203, 0.6295, 0.201], ["Ca", 0.0494, 0.9961, 0.9631], ["Ca", 0.4153, 0.9624, 0.3951], ["Ca", 0.566, 0.1539, 0.8665], ["O", 0.0728, 0.737, 0.2553], ["O", 0.0485, 0.2681, 0.4761], ["O", 0.9976, 0.5365, 0.4233], ["Ca", 0.5805, 0.7236, 0.3366], ["Ca", 0.5882, 0.9055, 0.674], ["O", 0.2161, 0.5794, 0.5482], ["Ca", 0.2438, 0.2142, 0.4281], ["O", 0.053, 0.7693, 0.6076], ["O", 0.449, 0.2616, 0.7065], ["O", 0.8833, 0.5479, 0.1403], ["Ca", 0.7374, 0.6874, 0.0923], ["Ca", 0.6726, 0.5945, 0.5584], ["O", 0.4853, 0.5816, 0.4676], ["O", 0.5854, 0.5834, 0.1813], ["Ca", 0.3618, 0.7151, 0.56], ["O", 0.907, 0.8839, 0.4392], ["O", 0.4615, 0.8793, 0.2114], ["Si", 0.3842, 0.1448, 0.6679], ["Ca", 0.7509, 0.9318, 0.9159], ["Ca", 0.4428, 0.4876, 0.2968], ["Ca", 0.7355, 0.4649, 0.2792], ["Ca", 0.8919, 0.9192, 0.1807], ["Ca", 0.7148, 0.4212, 0.7637], ["Ca", 0.2719, 0.2669, 0.1243], ["O", 0.5895, 0.3405, 0.8861], ["O", 0.4569, 0.5993, 0.9176], ["O", 0.2503, 0.1537, 0.7291], ["Si", 0.5462, 0.6756, 0.8389], ["Ca", 0.8666, 0.2011, 0.1753], ["O", 0.1862, 0.4511, 0.2136], ["O", 0.2805, 0.8071, 0.4068], ["Ca", 0.9366, 0.1146, 0.4294], ["O", 0.3193, 0.8253, 0.0025], ["O", 0.8441, 0.3142, 0.344], ["O", 0.8408, 0.5489, 0.6617], ["O", 0.322, 0.5026, 0.7281], ["Ca", 0.023, 0.5792, 0.615], ["Si", 0.486, 0.233, 0.2444], ["O", 0.068, 0.1744, 0.8615], ["O", 0.7216, 0.8344, 0.2338], ["O", 0.4734, 0.7689, 0.7655], ["Ca", 0.4109, 0.403, 0.8671], ["O", 0.7397, 0.1113, 0.5509], ["O", 0.935, 0.0844, 0.6353], ["Ca", 0.6257, 0.9935, 0.1778], ["Si", 0.2685, 0.5223, 0.1222], ["Si", 0.8512, 0.4567, 0.0322], ["O", 0.7914, 0.0708, 0.2888], ["O", 0.041, 0.8897, 0.8008], ["O", 0.6302, 0.7386, 0.9339], ["O", 0.5571, 0.864, 0.4863]]}, "run_times": ["r²SCAN and HSE06 on the channel's crystal in our DFT code (8 atoms): 26 s on 16 vCPUs (Intel Xeon).", "melt and quench of the insulator on the channel with PET-MAD, 10 runs (225 atoms): 544 to 1,402 s each on 16 vCPUs (AMD EPYC, Intel Xeon).", "r²SCAN relaxation of the stack in our DFT code, 10 runs (225 atoms): 125 to 581 s each on 16 vCPUs (AMD EPYC, Intel Xeon).", "melt, quench and vibrations of the glass with PET-MAD, on its energy's gradient, 6 runs (110 atoms): 2,086 to 2,393 s each on 4 vCPUs (Intel Xeon).", "r²SCAN relaxation of the glass in our DFT code, 6 runs (110 atoms): 94 to 356 s each on 16 vCPUs (AMD EPYC, Intel Xeon).", "levels of the glass in our DFT code, once with HSE06 and twice with dielectric-dependent PBE0, 6 runs (110 atoms): 266 to 454 s each on 16 vCPUs (AMD EPYC, Intel Xeon)."]}